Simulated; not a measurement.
{"formula": "SrSnO3", "space_group": "Pnma", "property": "point defect", "of": {"defect": "Sn on Sr's site"}, "method": {"name": "r²SCAN supercell at one k-point, searched from several starting structures in PBEsol, relaxed in VASP, given its energies by single points in our DFT code, corrected for its size, and set against HSE06's band edges", "program": "VASP 6.6.1 for the supercells' structures, with our DFT code for their energies, our DFT code for the band edges and the permittivity, and pydefect 0.10.1 for the correction", "known_error": "This sort of defect wasn't checked systematically, but donors' levels deeper than 0.1 eV were 0.4 eV from measured ones on average, and anion vacancies' 0.6 eV; formation energies were 0.5 eV off for Schottky and Frenkel pairs, nearly all in halides, and a like calculation of neutral oxygen vacancies was 0.8 eV off. All those tests but the oxygen vacancies' had VASP's energies for the supercells, and not our DFT code's. The cells weren't relaxed again in our DFT code, which would usually change the energies only slightly. A capture's relaxation and emission peak are more sensitive to that."}, "notes": ["Charges from +2 to 0 were calculated, in a supercell of 80 atoms whose images lie 11.4 Å apart. There, at one mean-value k-point, away from Γ, VASP relaxed nine defect structures with PBEsol, and then, with r²SCAN, the best at each charge that the defect held. A relaxation stops, often at its first step in the second functional, once it is predicted to gain under 4 meV more in the first or 8 meV in the second, and that gain is counted. One that runs out of steps may have up to 50 meV left. The size correction (after Kumagai and Oba) uses a static permittivity of 14.5 to 17.0 by axis.", "Places off the site weren't searched at a charge of +2, and so small an ion may lie lower at one. Only the nearest neighbours are listed, so longer bonds may be left out. HSE06 often makes so wide a gap too narrow, by a few tenths of an eV or, in the widest, by over 2 eV, so levels may lie further from one edge or both than is given, and one just inside the true gap may be missed. The edges' error also passes into the formation energies of charged states, and of those with a shallow or localised carrier.", "The remaining notes are on the crystal's structure and ground state.", "The gap in r²SCAN is typically 20 to 30% too narrow, by our tests."], "caution": "Some of these results are doubtful; see the notes after them.", "values": {"host_band_gap_eV": 3.53, "stable_charges": [2, 0], "further_charges_may_be_stable": true, "transition_levels": [{"charges": "+2/0", "above_valence_band_eV": 2.44, "below_conduction_band_eV": 1.09}], "formation_energy_with_fermi_level_at_valence_band_top_eV": {"+2": -3.61, "+1": -0.9, "0": 1.27}, "formation_energy_with_fermi_level_in_mid_gap_eV": -0.08, "growth_for_these_energies": {"favours_the_defect": "most", "chemical_potentials_from_elements_at_0_K_eV": {"Sn": 0.0, "Sr": -4.0}, "in_equilibrium_with": ["elemental Sn", "solid SnO₂ from the Materials Project"]}, "opposite_growth": {"chemical_potentials_from_elements_at_0_K_eV": {"Sn": -4.12, "Sr": -4.99}, "in_equilibrium_with": ["O₂ gas at 1000 K and 1 bar", "solid Sr₂SnO₄ from the Materials Project"], "adds_to_formation_energy_eV": 3.13}, "capture_of_a_carrier": {"charge_before": 0, "captures": "hole", "zero_phonon_line_eV": 2.17, "relaxation_energy_eV": 1.05, "mean_phonon_energy_meV": 41, "huang_rhys_factor": 25.6, "classical_barrier_to_nonradiative_capture_eV": 0.3, "emission_peak_if_radiative_eV": 1.12, "emission_width_at_300_K_eV": 0.6}}, "structure": {"cell": {"a": 5.73, "b": 8.087, "c": 5.721}, "sites": [["Sr", "4c", 0.0268, 0.25, 0.4944], ["Sn", "4a", 0, 0, 0], ["O", "4c", 0.4865, 0.25, 0.5673], ["O", "8d", 0.2178, 0.5354, 0.7174]], "relaxed_in": "r²SCAN", "starting_structure": "a measured one from the Crystallography Open Database"}, "ground_state": {"method": "r²SCAN", "program": "our DFT code", "energy_above_hull_meV_per_atom": 0, "magnetic_order": "none"}, "notes_on_the_results": {"notes": ["Aligned by the mean electrostatic potential, HSE06's valence-band top lies 0.82 eV below r²SCAN's, and its conduction-band bottom 0.07 eV above r²SCAN's, whose gap is 2.65 eV with the supercell's settings. These values leave out spin–orbit coupling, which hardly changes the ground state's gap. Unless it is said below, a deep level stays put while those edges move, so its depth changes by that edge's shift.", "The formation energies and levels are from single points in our DFT code with r²SCAN, at the same k-point, on the structures that VASP relaxed: the perfect cell's and the defect's at charges of +2, +1 and 0. The elements' energies are our DFT code's too, as the chemical potentials are. The structures, the spins, the orbitals that decide which states count and the relaxation that follows a capture are VASP's. So are r²SCAN's own gap and band edges above, and the energy by which the perfect crystal traps a carrier, which therefore compares only roughly with the energies here.", "The level (+2/0) takes more than one electron at once (negative U), and there the charge +1 lies 0.27 eV higher.", "At a charge of +2, it has 8 O at 2.16 to 3.00 Å, where Sr had 8 O at 2.52 to 2.86 Å, and lies 0.3 Å off the site. At a charge of 0, it has 8 O at 2.41 to 2.98 Å, where Sr had 8 O at 2.52 to 2.86 Å.", "At a charge of 0 the defect can capture a hole from the valence-band top, which frees 2.17 eV. The atoms then move, by 3.7 amu^½ Å in mass-weighted distance, and give 1.05 eV to phonons, so the emission peaks at 1.12 eV. Of that relaxation, 0.35 eV is the correction for the cell's size, mostly for the ions' polarisation beyond it. The motion and its forces are only those within the cell. By the forces that set off that motion, the phonons' mean energy is 41 meV, and so the Huang–Rhys factor is 26. That makes the band 0.49 eV wide at half its height in the cold, and 0.60 eV at 300 K. The two states' parabolas cross 0.30 eV up, which is the classical barrier to capture without light. Any error in HSE06's gap passes into these energies. This capture is at the level (+1/0), 2.17 eV above the valence-band top and 1.36 eV below the conduction-band bottom. That isn't among the levels above, since the state at a charge of +1 misses being stable by 0.27 eV where it comes nearest. In that state, with one unpaired electron and 38% of the atoms' spin on one Sn, it has 8 O at 2.35 to 3.02 Å, where Sr had 8 O at 2.52 to 2.86 Å. Stiff modes rule the phonons' mean energy, so the Huang–Rhys factor is a lower bound. The hole is taken from its band's edge, though by this method it first traps itself in this crystal, by 0.37 eV, which would lower the zero-phonon line by as much. In our tests in GaN, this method's emission peaks were 0.15 to 0.9 eV too low.", "No run was made at a negative charge, since the search stops where PBEsol shows no level of the defect's own for more electrons, so such a state isn't ruled out.", "O₂ is taken as no richer than at 1000 K and 1 bar, and all else is at 0 K. With the Fermi level less than 1.81 eV above the valence-band top its energy is below zero, so it would form until it had pushed the Fermi level back."]}, "run_times": {"this_property": ["Our DFT code, r²SCAN single point, 5 runs: from 25 s (20 atoms, 36 k-points) to 63 s (80 atoms, 1 k-point, spin-polarised, charged cell) on 4 vCPUs (Intel Xeon), summing to 3.1 min.", "Our DFT code, HSE06 single point (20 atoms, 32 k-points): 49 s on 16 vCPUs (AMD EPYC).", "Our DFT code, r²SCAN single point with band energies (20 atoms, 64 k-points, bands at 4 k-points): 11 s on 16 vCPUs (AMD EPYC).", "Our DFT code, r²SCAN DFPT Γ-point phonons, permittivity and Born charges with their ground state (20 atoms, 72 k-points, further k-points of its own for the field's response): 73 s on 16 vCPUs (Intel Xeon).", "pydefect, finite-size charge corrections, 8 runs: 2 to 3 s each on 4 vCPUs, summing to 18 s.", "Its runs, timed or not, include those on the perfect crystal, and any on an element, but not those behind its hull of competing phases."]}}